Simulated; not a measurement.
{"formula": "PdH", "space_group": "Fm-3m", "property": "relaxed structure and ground state", "method": {"name": "BLYP", "program": "dft", "in_general": "The crystal is relaxed with density functional theory in a plane-wave PAW code, using BLYP, a GGA functional, with spin. DFT starts from a learned potential's guess (PET-MAD or PET-OMat) where that lies near the starting structure, and from the starting structure too where the guess goes far. A few collinear magnetic orders are tried wherever a moment survives, and the relaxation keeps the starting symmetry unless such an order lowers it. All this is at 0 K, for perfectly ordered crystals, without zero-point energy, spin–orbit coupling, a Hubbard U or long-range dispersion forces."}, "structure": {"cell": {"a": 4.216}, "sites": [["Pd", "4a", 0, 0, 0], ["H", "4b", 0.5, 0.5, 0.5]], "relaxed_in": "BLYP", "starting_structure": "a measured one from the Crystallography Open Database", "before_relaxation": {"space_group": "Fm-3m", "cell": {"a": 4.085}, "sites": [["Pd", "4a", 0, 0, 0], ["H", "4b", 0.5, 0.5, 0.5]]}}, "values": {"volume_Å3_per_atom": 9.36, "density_g_per_cm3": 9.53, "formation_energy_eV_per_atom": 0.094, "band_gap_eV": 0.0, "magnetic_order": "none"}, "measured": ["Measured at an unlisted temperature: a = 4.085 Å (Schirber and Morosin, Physical Review B 12, 117, 1975; COD 1539199). The relaxed volume is 9.9% larger."], "notes_on_the_results": {"notes": ["Relaxed PdH: space group Fm-3m, 2 atoms in the primitive cell, 9.36 Å³ per atom, 9.53 g/cm³", "Neighbours: Pd has 6 H at 2.11 Å and 12 Pd at 2.98 Å [PdH₆ octahedron]. H has 6 Pd at 2.11 Å.", "Formation energy: 0.094 eV per atom, from fcc Pd (space group Fm-3m, ferromagnetic in BLYP, unlike the real metal) and H₂ molecules.", "Magnetism: no moments. No lower state came from starting with parallel spins.", "Band gap (BLYP): none, so it is a metal. The density of states at the Fermi level, averaged over about 0.1 eV, is 0.26 per eV per atom."]}, "run_times": {"this_calculation": ["BLYP single point, 4 runs (2 atoms): from 3 s (14×14×14 k-mesh, light settings) to 7 s (14×14×14 k-mesh, spin-polarised, light settings) on 4 vCPUs, summing to 21 s.", "BLYP relaxation, 2 runs (2 atoms): 5 s (22×22×22 k-mesh, 4 steps) and 9 s (17×17×17 k-mesh, 5 steps) on 4 vCPUs.", "BLYP single point with band energies (2 atoms, 13×13×13 k-mesh, bands at 332 k-points): 3 s on 4 vCPUs (AMD EPYC).", "Together these used 2.5 vCPU-minutes."]}}